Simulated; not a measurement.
{"formula": "Pd7SbTe2", "space_group": "I4/mmm", "property": "electric field gradients and quadrupole couplings", "method": {"name": "r²SCAN", "program": "our DFT code", "known_error": "In our tests on 74 crystals, 83 quadrupole couplings of various elements lay typically 10% from the measured ones, and within 25% four times in five, though small ones can be far off."}, "notes": ["The gradients are for atoms at rest. Vzz is the tensor's principal value of largest size. A coupling is the size of eQVzz/h, for the isotope's tabulated quadrupole moment Q (Stone, IAEA, INDC(NDS)-0833, 2021). A site's number counts its element's sites in the structure's order.", "Spin–orbit coupling is left out, which can move the gradients at and beside Sb and Te. In our tests it moved some heavy elements' by next to nothing, and Bi's in Bi₂Se₃ by over half."], "caution": "Some of these results are doubtful; see the notes after them.", "values": {"sites": {"Pd1": {"Vzz_1e21_V_per_m2": null}, "Pd2": {"Vzz_1e21_V_per_m2": 1.93, "asymmetry": 0.0, "isotope": "105Pd", "quadrupole_coupling_size_MHz": 30.7, "highest_NQR_line_MHz": 9.22}, "Pd3": {"Vzz_1e21_V_per_m2": -2.83, "asymmetry": 0.89, "isotope": "105Pd", "quadrupole_coupling_size_MHz": 45.2, "highest_NQR_line_MHz": 12.2}, "Sb": {"Vzz_1e21_V_per_m2": -3.01, "asymmetry": 0.0, "Vzz_axis": "along c", "isotope": "121Sb", "quadrupole_coupling_size_MHz": 39.6, "highest_NQR_line_MHz": 11.9}, "Te": {"Vzz_1e21_V_per_m2": 5.88, "asymmetry": 0.0}}}, "structure": {"cell": {"a": 4.273, "c": 20.304}, "sites": [["Pd", "2a", 0, 0, 0], ["Pd", "4d", 0, 0.5, 0.25], ["Pd", "8g", 0, 0.5, 0.0881], ["Sb", "2b", 0, 0, 0.5], ["Te", "4e", 0, 0, 0.1687]], "relaxed_in": "r²SCAN", "starting_structure": "a calculated one from the Alexandria database"}, "ground_state": {"method": "r²SCAN", "program": "our DFT code", "energy_above_hull_meV_per_atom": 75, "magnetic_order": "none"}, "notes_on_the_results": {"notes": ["In 10²¹ V/m², Vzz comes out as −1.02 (asymmetry 0.00) at Pd1. That isn't given as a value, since it changes much with the k-points.", "At Sb, a coarser mesh of k-points changes the gradient by 7%.", "By Löwdin's projections, Sb's p orbital along the axis of Vzz holds 1.11 electrons, and the two across it 1.09 each on average. These counts move charge from anions to cations, so they compare only between sites with like neighbours, and to about 0.03 electron. In our tests an imbalance of under 0.2 electron followed the gradient poorly.", "The gradient at Pd2 and Pd3 is what is left of large parts that cancel. In our repeats of gradients over 0.3 × 10²¹ V/m² that passed our other checks, our DFT code's and VASP's sizes differed by over a quarter at 3 of 36 sites of Pd and 12 of 55 of Pt.", "At Pd2, Pd3 and Te, a coarser mesh of k-points may change the gradient by up to a quarter, or by 0.04 × 10²¹ V/m² where it is small.", "Where the asymmetry is near 1, Vzz's sign and axis say little."]}, "run_times": {"this_property": ["Our DFT code, r²SCAN single point with electric field gradients, 2 runs (10 atoms): 8 s (1,125 k-points) and 15 s (2,304 k-points) on 16 vCPUs (AMD EPYC).", "Our DFT code, r²SCAN single point (10 atoms, 512 k-points): 35 s on 4 vCPUs (Intel Xeon).", "Together these used 8.5 vCPU-minutes."]}}